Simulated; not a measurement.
{"formula": "LaAs2P3", "space_group": "P2_1/m", "property": "point defect", "of": {"defect": "N on P's site", "site": ["P", "2e", 0.2837, 0.25, 0.9325]}, "method": {"name": "r²SCAN supercell at one k-point, searched from several starting structures in PBEsol, corrected for its size, and set against HSE06's band edges", "program": "VASP 6.6.1, with our DFT code for the band edges and the permittivity, and pydefect 0.10.1 for the correction", "known_error": "This sort of defect wasn't checked systematically, but donors' levels deeper than 0.1 eV were 0.4 eV from measured ones on average, and anion vacancies' 0.6 eV; formation energies were 0.5 eV off for Schottky and Frenkel pairs, nearly all in halides, and a like calculation of neutral oxygen vacancies was 0.8 eV off; those tests had no host whose gap r²SCAN closes."}, "notes": ["Charges from +2 to −2 were calculated, in a supercell of 48 atoms whose images lie 9.9 Å apart. There, at one mean-value k-point, away from Γ, VASP relaxed 16 defect structures with PBEsol, and then, with r²SCAN, the best at each charge that the defect held. A relaxation stops, often at its first step in the second functional, once it is predicted to gain under 4 meV more in the first or 8 meV in the second, and that gain is counted. One that runs out of steps may have up to 50 meV left. The size correction (after Kumagai and Oba) uses a static permittivity of 15 to 20 by axis, from our DFT code's perturbation theory with r²SCAN. That functional gives this crystal next to no gap, so the permittivity is a rough one, from a coarse k-mesh that avoids the points of high symmetry, and with the response to a field in HSE06. Of two sites it is on the one that is lowest at a charge of 0, by 0.88 eV in PBEsol. Its other charges were started only there, and on another site its levels may differ.", "N₂ is taken as no richer than at 1000 K and 1 bar, and all else is at 0 K.", "An electron that might trap itself beside it wasn't sought. Only the nearest neighbours are listed, so longer bonds may be left out."], "caution": "Some of these results are doubtful; see the notes after them.", "structure": {"cell": {"a": 4.967, "b": 9.854, "c": 5.771, "beta": 107.26}, "sites": [["La", "2e", 0.0807, 0.25, 0.3861], ["As", "4f", 0.2785, 0.5517, 0.3778], ["P", "2e", 0.2837, 0.25, 0.9325], ["P", "4f", 0.3841, 0.593, 0.0219]], "relaxed_in": "r²SCAN", "starting_structure": "a calculated one, made by putting other elements into a structure from the Materials Project or the Crystallography Open Database and relaxing it with the learned potential PET-OMat"}, "values": {"host_band_gap_eV": 0.09, "stable_charges": [0], "transition_levels": [], "formation_energy_with_fermi_level_at_valence_band_top_eV": {"0": 1.38, "-1": 1.79, "-2": 2.19}, "formation_energy_with_fermi_level_in_mid_gap_eV": 1.38, "growth_for_these_energies": {"favours_the_defect": "most", "chemical_potentials_from_elements_at_0_K_eV": {"N": -1.06, "P": -0.09}, "in_equilibrium_with": ["the phases into which the crystal would decompose, in its place", "solid LaP₅ from the Materials Project", "solid La₂P₃N₇ (structure by analogy)"]}}, "ground_state": {"method": "r²SCAN", "program": "our DFT code", "energy_above_hull_meV_per_atom": 11, "magnetic_order": "none"}, "notes_on_the_results": {"notes": ["Aligned by the mean electrostatic potential, HSE06's valence-band top lies 0.10 eV below r²SCAN's, and its conduction-band bottom 0.08 eV above r²SCAN's, whose bands overlap by 0.09 eV with the supercell's settings. Since its bands meet or nearly do, r²SCAN's edges needn't be the same states as HSE06's, so whatever rests on them is rough. Unless it is said below, a deep level stays put while those edges move, so its depth changes by that edge's shift.", "The defect is neutral at every Fermi level, with no level in the gap. No negative state was found to be stable in the gap (though the crossing (0/−1) lies only 0.32 eV inside the conduction band).", "At a charge of 0, it has 2 P at 1.74 Å, where P had 2 P at 2.22 Å, and lies 0.4 Å off the site.", "These energies put the crystal 11 meV per atom above its competing phases of other formulas, which is within the functional's error, so it is taken as level with them, which narrows the chemical potentials' range or fixes them.", "Much of the conduction-band bottom lies on La, whose 4f levels r²SCAN misplaces, so the defect's levels are less sure than usual.", "The remaining notes are on the crystal's structure and ground state.", "The ground state's bands, in r²SCAN, touch or overlap only slightly, and that functional can close a real gap."]}, "run_times": {"this_property": ["Our DFT code, r²SCAN single point (12 atoms, 40 k-points): 13 s on 4 vCPUs (Intel Xeon Platinum 8259CL).", "Our DFT code, HSE06 single point with band energies, 2 runs (12 atoms, 72 k-points): 3.0 min (bands at 5 k-points) and 4.8 min (bands at 4 k-points) on 16 vCPUs (AMD EPYC).", "Our DFT code, r²SCAN single point with band energies (12 atoms, 90 k-points, bands at 4 k-points): 10 s on 4 vCPUs (AMD EPYC 9R45).", "Our DFT code, r²SCAN DFPT permittivity and Born charges with their ground state (12 atoms, 40 k-points): 28 min on 4 vCPUs (Intel Xeon Platinum 8259CL).", "Our DFT code, HSE06 DFPT permittivity and Born charges with their ground state (12 atoms, 40 k-points): 54 min on 32 vCPUs (Intel Xeon).", "Our DFT code, r²SCAN DFPT Γ-point phonons with their ground state (12 atoms, 40 k-points): 45 min on 4 vCPUs (Intel Xeon 6975P-C).", "pydefect, finite-size charge corrections, 14 runs: 2 to 3 s each on 4 vCPUs (AMD EPYC), summing to 31 s.", "Its runs, timed or not, include those on the perfect crystal, and any on an element, but not those behind its hull of competing phases."]}}